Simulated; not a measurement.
{"formula": "NaGd2OsO6", "space_group": "P2_1/c", "property": "orbital make-up of the electronic states", "method": {"name": "r²SCAN, with Löwdin's projections of the states", "program": "our DFT code", "known_error": "In our tests on 61 crystals, our DFT code and VASP agreed within 0.05 eV on a centre and 1 point on a share nine times in ten, but another choice of orbitals often changes a share by 10 to 60% of itself, and typically moves a centre by 0.1 eV, or by 0.3 for an early metal's d and 0.7 for a metal's p."}, "notes": ["Our DFT code projects the states on free atoms' orbitals, made orthogonal by Löwdin's method, and our own script averages over energy, so counts and shares are approximate.", "A shell's centre is the mean energy of the middle 80% of its filled states, over all its element's atoms, and its marks are the means around their 10% and 90% points. Its count includes its share of the bonds, so a formally empty shell has one too.", "What a shell has below the lowest energy that is counted, as in the 2s bands of N, O and F, is left out, so its count can be short.", "r²SCAN puts Gd's filled 4f states about 3 eV too high, and its empty ones too low.", "Energies are from the valence-band top, and states are counted down to −12 eV. A shell may have gaps between its marks, so its centre is a mean and needn't be a level. Weight in a distant band can pull a mark far out, and the centre too.", "The shares of the highest filled and the lowest empty state are means over any states that are degenerate with them. Those within 0.3 eV can differ, since a flatter band nearby can outweigh that state.", "The rest of the states lies in shells that aren't named, such as most elements' outer s, or in no orbital, as between the atoms. Most metals' empty p shells aren't projected on, so their neighbours' counts and shares take in part of that weight.", "The d shell of Gd is wide enough to take in part of the neighbours' states, so its weight in the filled states can be too high.", "These states are calculated without spin–orbit coupling, which would split Gd 4f and Os 5d.", "The remaining notes are on the crystal's structure and ground state.", "With spin–orbit coupling a gap in r²SCAN is usually too narrow, so it needn't be nearer the real one than the gap without.", "The magnetic orders were compared without spin–orbit coupling, which is strong on Os, and can change which is lowest.", "r²SCAN can choose the wrong magnetic order, or give one to a crystal that really has none."], "caution": "The crystal's structure or ground state is in some doubt; see the notes after the results.", "values": {"filled_shells": {"Gd 5d": {"electrons_per_atom": 1.2, "centre_eV": -3.98, "lower_mark_eV": -6.1, "upper_mark_eV": -1.9}, "Gd 4f": {"electrons_per_atom": 7.1, "centre_eV": -3.75, "lower_mark_eV": -4.1, "upper_mark_eV": -3.1}, "Os 5d": {"electrons_per_atom": 5.2, "centre_eV": -4.4, "lower_mark_eV": -6.4, "upper_mark_eV": -0.2}, "O 2p": {"electrons_per_atom": 4.9, "centre_eV": -3.47, "lower_mark_eV": -5.9, "upper_mark_eV": -1.7}}, "shares_within_0.3_eV_of_the_valence_band_top_percent": {"Os 5d": 47, "O 2p": 45, "Gd 5d": 4, "Gd 4f": 1, "the rest": 3}, "shares_within_0.3_eV_of_the_conduction_band_bottom_percent": {"Os 5d": 64, "O 2p": 27, "Gd 5d": 5, "Gd 4f": 1, "the rest": 3}, "shares_of_the_highest_filled_state_percent": {"O 2p": 50, "Os 5d": 44, "Gd 5d": 3, "Gd 4f": 1, "the rest": 2}, "shares_of_the_lowest_empty_state_percent": {"Os 5d": 62, "O 2p": 26, "Gd 5d": 9, "Gd 4f": 1, "the rest": 2}}, "structure": {"cell": {"a": 5.435, "b": 5.848, "c": 9.478, "beta": 123.8}, "sites": [["Na", "2a", 0, 0, 0], ["Gd", "4e", 0.2206, 0.0732, 0.745], ["Os", "2d", 0.5, 0, 0.5], ["O", "4e", 0.1485, 0.1727, 0.4452], ["O", "4e", 0.2612, 0.7166, 0.4226], ["O", "4e", 0.4042, 0.0604, 0.2706]], "relaxed_in": "r²SCAN", "starting_structure": "a calculated one from the Open Quantum Materials Database"}, "ground_state": {"method": "r²SCAN", "program": "our DFT code", "energy_above_hull_meV_per_atom": 0, "magnetic_order": "antiferromagnetic"}, "notes_on_the_results": {"notes": ["The remaining notes are on the crystal's structure and ground state.", "The ground state's band edges weren't searched for again with spin–orbit coupling, so its gap with that may be too wide.", "Without a U, the gap in r²SCAN of a compound with moments on an open d shell can be several times too narrow."]}, "run_times": {"this_property": ["Our DFT code, r²SCAN single point with density of states (40 atoms, 45 k-points, 420-point k-mesh for the density of states, spin-polarised): 4.8 min on 16 vCPUs (Intel Xeon)."]}}